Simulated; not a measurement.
{"subject": "A step of wet etching: the Sc–O bond of Sc(OH)F(H₂O)–OSc(OH)₂(H₂O), attacked in water by HF with H₃O⁺, with 3 further water molecules", "context": "The cluster is a free molecule that stands for one site of Sc₂O₃, with no lattice to hold it. A metal starts with at most four neighbours here, fewer than it has in many solids, and so may react far more easily than its film. Its levels include its uptake of water, which is taken to be fast, so they aren't like for like with a nonmetal's. It can take up only the case's own few waters, which it shares with any second metal, so it may still have too few. The etchant is met in acidified HF. Clusters and etchants are crossed systematically, so this needn't be a workable etch, and one step's rate isn't a film's etch rate.", "cluster_smiles": "[OH][Sc]([OH])(<-[OH2])[O:2][Sc:1]([OH])(<-[OH2])[F]", "etchant_smiles": "[FH:3].[OH3+]", "numbered_atoms": "1 is the centre, 2 leaves it, and 3 or an atom like it attacks. Protons on N, O, S and halogens are free to move, so the names are of the starting forms.", "total_charge": 1, "method": {"search": "A learned potential (OrbMol-v2), with a correction for the solvent that we fitted to DFT, searched at random for the complexes, intermediates and saddles, with protons passing directly or by way of the other molecules. It kept only paths on which the named etchant breaks the named bond, though a water may bind the centre too, and which leave the cluster's other bonds whole. So an attack by another of the molecules, on another bond or on a capping group may be faster. It also left out structures with a further bridge to a metal, which can be much lower. Most of that search ran on a quicker network that we taught to copy the potential, which then refined the lowest. A second search tried more of the waters on each metal, and other ways of sharing them and their protons, at the minima and saddles of the likelier paths, and a third did so again at those that then seemed to decide the barrier. DFT converged those that seemed clearly lower, and ωB97M-V chose among them. B3LYP-D4 binds each of a metal's ligands about 10 kJ/mol more weakly than ωB97M-V. That, and its liking for H₃O⁺, were then allowed for in choosing those forms, the paths and the side wells. All structures are closed shells, so no path by way of radicals, or of the solid's own electrons and holes, was searched.", "structures_and_vibrations": "B3LYP-D4 in PySCF, in a C-PCM continuum of water with SMD's radii (but at least 2 Å for metals), then converged the lowest candidates, followed each saddle downhill to both its ends by relaxations in short steps, and gave the vibrations, by differences of its forces. Its basis is def2-SVP on H to F, and def2-TZVP on heavier atoms without the main groups' f functions, with diffuse functions on N, chalcogens and halogens. Every structure, vibration and energy here is from DFT or beyond. ", "energies": "Final energies are single points by PySCF, in the def2-TZVPD basis with density fitting, in SMD's continuum of water at 25 °C, with SMD18's radii for Br and I and at least 2 Å for each metal. Elements past Kr have def2's scalar-relativistic core potentials, and there is no other relativity, no spin–orbit coupling and no counterpoise correction. The second continuum is C-PCM, with 1.2 times the van der Waals radii (1.32 Å for H, and at least 2.4 Å for metals) and no surface tensions. The values in a vacuum are on the same structures. There most ions with two or more negative charges don't bind their last electrons, which only the basis holds in. CCSD(T) is a composite estimate of its basis limit in a vacuum, with ωB97M-V's solvation energy added: Hartree–Fock in quadruple zeta, MP2's correlation extrapolated from triple and quadruple zeta (both by PySCF), and Psi4's DLPNO-CCSD(T) less its local MP2 in triple zeta, with its normal cut-offs, but for a tight one on pairs and looser ones on triples. The bases are jun-cc-pV(n+d)Z for H, B to F and Al to Cl, cc-pwCVnZ for the d block, and aug-cc-pwCVnZ less its highest diffuse shell for the heavier p block, with core potentials from Cu on. The d block's outer cores and the heavier p block's d shells are correlated, and other cores are frozen. On 14 small reactions of ours, the local approximation was 0.014 eV (0.6% of their mean size) from canonical CCSD(T) on average, and at most 0.04 eV (3%), and bound every complex a little too weakly.", "charges_and_bond_orders": "Charges, Wiberg's bond orders (both in intrinsic atomic orbitals) and frontier levels are ωB97M-V's in SMD. Atoms are numbered by their lines in that point's own structure, and angles are in degrees.", "free_energies": "A free energy adds to each method's energy the zero-point and thermal terms of a rigid rotor and harmonic oscillator, with Grimme's free-rotor entropy for soft modes, at 1 mol/L. Each state is the lowest arrangement that was found for it, with no symmetry number or entropy of conformers, so values are for one bond. Changes of conformer and of hydrogen bonds, the moves of protons away from an intermediate's centre or within the reactants' and products' complexes, and a metal's uptake of water are all taken to be fast.", "barriers_and_rates": "The barrier is the largest rise in free energy along the path, from the separate reactants, their complex, or any intermediate that is reached before that rise's top. B3LYP-D4, with estimated thermal terms, judges which minima off the path are so reached. But where such a minimum seemed deep enough to raise the barrier, and its way in lay within about 30 kJ/mol of that top, ωB97M-V at 25 °C settles it for all methods. Every method's barrier is along the path that is lowest by ωB97M-V, which needn't be its own lowest. Rates are Eyring's, with no tunnelling or recrossing. The continuum is that of pure water at 25 °C at every temperature, which is a rough stand-in for a hot or concentrated bath, and its own entropy is counted in the energy. Bringing molecules together costs a gas's entropy here, so a barrier from the separate reactants probably grows too fast with temperature, by roughly 15 kJ/mol in 100 K, and these rates give no reliable activation energy."}, "known_errors": "These calculations missed their check against measurements, in every method. On 31 measured rates of molecules in water, ωB97M-V's barriers are 13 kJ/mol (17%) off on average, which is over a hundredfold in rate. It orders 49 of 53 clearly different pairs of molecules' rates rightly, but its differences are about as far off as the measured ones are large. Against 19 etch rates of Si, Ge and their compounds, each taken as one site's barrier, it's 27 kJ/mol (30%) off, and orders only 16 of 21 clear pairs rightly, so it doesn't predict selectivities. Its 22 activation energies are 30 kJ/mol (51%) too low on average. No molecule tested an oxidation, fluoride's attack on Si, or any bond of Si or Ge but Si–O, and nothing tested HfO₂, ZrO₂, a low-k film or any III–V compound but AlN. For metals, ωB97M-V's barriers are 15 kJ/mol (29%) too low on average for eight exchanges on dissolved Al and Ga. Against nine etch rates of metals' oxides they are 44 (54%) too low, and order only 8 of 14 clear pairs rightly. In our own tests, three new searches in place of the one, with an earlier and less thorough way of following them up, moved 102 barriers by 4 kJ/mol (6%) on average, 13 of them by over 10, and by at most 26. Converging and vibrating the structures again in a triple-zeta basis on every atom moved 21 smaller cases' barriers by 1.2 kJ/mol (1.4%) on average, and by at most 4. The forces leave out the grid's response. Adding it, on a finer grid, moved 34 structures' free energies by 0.3 kJ/mol on average (0.4% of a typical barrier), and by at most 3.", "separate_reactants": {"about": "The zero of every level is the cluster alone at 1 mol/L, and the etchant together with its waters at 1 mol/L, each in the continuum. That leaves out the coming together of HF and H₃O⁺ from a dilute bath, whose free energy is +21 kJ/mol by ωB97M-V at 1 mol/L, from three waters round each. The cluster's form has OH(Sc) and OH(Sc)(Sc) in place of the named form's O(Sc)(Sc) and OH₂(Sc), since none was found that is clearly lower by ωB97M-V. Its metal has taken up no more water there, so the other levels include any that it then binds.", "cluster": {"centre": "Sc6", "centre's_charge": 1.51, "centre's_neighbours": [{"atoms": "Sc6–O5", "group": "OH(Sc), which leaves", "length_ang": 2.064, "bond_order": 0.48, "charge": -0.85, "hydrogen_bonds_accepted": 0}, {"atoms": "Sc6–O7", "group": "OH", "length_ang": 1.941, "bond_order": 0.8, "charge": -0.92, "hydrogen_bonds_accepted": 0, "angle_from_the_leaving_atom": 111}, {"atoms": "Sc6–O8", "group": "OH", "length_ang": 2.0, "bond_order": 0.62, "charge": -0.88, "hydrogen_bonds_accepted": 1, "angle_from_the_leaving_atom": 102}, {"atoms": "Sc6–F9", "group": "F", "length_ang": 1.921, "bond_order": 0.65, "charge": -0.63, "hydrogen_bonds_accepted": 0, "angle_from_the_leaving_atom": 110}], "highest_filled_eV": -10.914, "lowest_empty_eV": 0.464, "imaginary_modes_counted_as_real_per_cm": ["29i"]}, "etchant_with_its_waters": {"molecules": "HF + H₃O⁺ + 3 H₂O", "highest_filled_eV": -12.274, "imaginary_modes_counted_as_real_per_cm": ["30i"]}}, "mechanism": "binding first: the metal takes a new group, beside its waters or in place of one, and the bond breaks afterwards", "lowest_path_found": [{"point": "the reactants' complex", "molecules": "Sc₂H₁₇O₁₀F²⁺ + F⁻", "free_energy_at_25_C_kJ_per_mol": {"ωB97M-V": -177.4, "PBE0-D3(BJ)": -140.9, "r²SCAN-D4": -158.2, "LC-ωPBE-D3(BJ)": -161.0, "ωB97M-V in C-PCM": -209.9}, "energy_without_thermal_terms_by_ωB97M-V_kJ_per_mol": -269.1, "centre": "Sc6", "centre's_charge": 1.42, "centre's_neighbours": [{"atoms": "Sc6–O5", "group": "OH(Sc), which leaves", "length_ang": 2.081, "bond_order": 0.49, "charge": -0.81, "hydrogen_bonds_accepted": 0}, {"atoms": "Sc6–O7", "group": "OH₂", "length_ang": 2.241, "bond_order": 0.3, "charge": -0.7, "hydrogen_bonds_accepted": 0, "angle_from_the_leaving_atom": 171}, {"atoms": "Sc6–F9", "group": "F", "length_ang": 1.933, "bond_order": 0.65, "charge": -0.62, "hydrogen_bonds_accepted": 0, "angle_from_the_leaving_atom": 101}, {"atoms": "Sc6–O11", "group": "OH₂", "length_ang": 2.265, "bond_order": 0.29, "charge": -0.7, "hydrogen_bonds_accepted": 0, "angle_from_the_leaving_atom": 89}, {"atoms": "Sc6–O13", "group": "OH", "length_ang": 2.03, "bond_order": 0.58, "charge": -0.86, "hydrogen_bonds_accepted": 2, "angle_from_the_leaving_atom": 90}, {"atoms": "Sc6–O14", "group": "OH₂", "length_ang": 2.2, "bond_order": 0.32, "charge": -0.75, "hydrogen_bonds_accepted": 0, "angle_from_the_leaving_atom": 92}]}, {"point": "saddle 1", "what": "Between the two ends of its descents, Sc6–F10 forms.", "unstable_mode_per_cm": "114i", "that_mode_mostly_changes": ["Sc6–F10"], "free_energy_at_25_C_kJ_per_mol": {"ωB97M-V": -149.5, "PBE0-D3(BJ)": -122.2, "r²SCAN-D4": -137.1, "LC-ωPBE-D3(BJ)": -136.2, "ωB97M-V in C-PCM": -178.1}, "energy_without_thermal_terms_by_ωB97M-V_kJ_per_mol": -245.1, "centre": "Sc6", "centre's_charge": 1.47, "centre's_neighbours": [{"atoms": "Sc6–O5", "group": "OH(Sc), which leaves", "length_ang": 2.058, "bond_order": 0.5, "charge": -0.81, "hydrogen_bonds_accepted": 0}, {"atoms": "Sc6–O7", "group": "OH₂", "length_ang": 2.23, "bond_order": 0.3, "charge": -0.72, "hydrogen_bonds_accepted": 0, "angle_from_the_leaving_atom": 83}, {"atoms": "Sc6–F9", "group": "F", "length_ang": 1.905, "bond_order": 0.71, "charge": -0.59, "hydrogen_bonds_accepted": 0, "angle_from_the_leaving_atom": 110}, {"atoms": "Sc6–F10", "group": "F", "length_ang": 2.958, "bond_order": 0.07, "charge": -0.66, "hydrogen_bonds_accepted": 3, "angle_from_the_leaving_atom": 86}, {"atoms": "Sc6–O13", "group": "OH", "length_ang": 1.998, "bond_order": 0.65, "charge": -0.86, "hydrogen_bonds_accepted": 1, "angle_from_the_leaving_atom": 91}, {"atoms": "Sc6–O14", "group": "OH₂", "length_ang": 2.194, "bond_order": 0.33, "charge": -0.74, "hydrogen_bonds_accepted": 0, "angle_from_the_leaving_atom": 141}]}, {"point": "intermediate 1", "what": "an intermediate with the bond whole, and a new group other than water on the metal", "molecules": "Sc₂H₁₅O₉F₂⁺ + H₂O", "free_energy_at_25_C_kJ_per_mol": {"ωB97M-V": -206.0, "PBE0-D3(BJ)": -169.7, "r²SCAN-D4": -186.4, "LC-ωPBE-D3(BJ)": -189.4, "ωB97M-V in C-PCM": -244.2}, "energy_without_thermal_terms_by_ωB97M-V_kJ_per_mol": -300.9, "centre": "Sc6", "centre's_charge": 1.44, "centre's_neighbours": [{"atoms": "Sc6–O5", "group": "OH(Sc), which leaves", "length_ang": 2.136, "bond_order": 0.39, "charge": -0.83, "hydrogen_bonds_accepted": 0}, {"atoms": "Sc6–O7", "group": "OH₂", "length_ang": 2.21, "bond_order": 0.33, "charge": -0.72, "hydrogen_bonds_accepted": 0, "angle_from_the_leaving_atom": 82}, {"atoms": "Sc6–O8", "group": "OH₂", "length_ang": 2.242, "bond_order": 0.29, "charge": -0.75, "hydrogen_bonds_accepted": 0, "angle_from_the_leaving_atom": 88}, {"atoms": "Sc6–F9", "group": "F", "length_ang": 1.94, "bond_order": 0.64, "charge": -0.63, "hydrogen_bonds_accepted": 0, "angle_from_the_leaving_atom": 91}, {"atoms": "Sc6–F10", "group": "F", "length_ang": 1.951, "bond_order": 0.62, "charge": -0.63, "hydrogen_bonds_accepted": 0, "angle_from_the_leaving_atom": 173}, {"atoms": "Sc6–O13", "group": "OH₂", "length_ang": 2.187, "bond_order": 0.35, "charge": -0.74, "hydrogen_bonds_accepted": 0, "angle_from_the_leaving_atom": 86}]}, {"point": "saddle 2", "what": "Between the two ends of its descents, Sc6–O5 breaks.", "unstable_mode_per_cm": "94i", "that_mode_mostly_changes": ["O5–Sc6"], "free_energy_at_25_C_kJ_per_mol": {"ωB97M-V": -162.1, "PBE0-D3(BJ)": -124.6, "r²SCAN-D4": -145.9, "LC-ωPBE-D3(BJ)": -145.4, "ωB97M-V in C-PCM": -205.9}, "energy_without_thermal_terms_by_ωB97M-V_kJ_per_mol": -246.7, "centre": "Sc6", "centre's_charge": 1.45, "centre's_neighbours": [{"atoms": "Sc6–O5", "group": "OH(Sc), which leaves", "length_ang": 2.916, "bond_order": 0.1, "charge": -0.84, "hydrogen_bonds_accepted": 1}, {"atoms": "Sc6–O3", "group": "OH₂", "length_ang": 2.19, "bond_order": 0.35, "charge": -0.73, "hydrogen_bonds_accepted": 0, "angle_from_the_leaving_atom": 70}, {"atoms": "Sc6–O7", "group": "OH₂", "length_ang": 2.195, "bond_order": 0.32, "charge": -0.76, "hydrogen_bonds_accepted": 0, "angle_from_the_leaving_atom": 84}, {"atoms": "Sc6–F9", "group": "F", "length_ang": 1.938, "bond_order": 0.64, "charge": -0.62, "hydrogen_bonds_accepted": 0, "angle_from_the_leaving_atom": 152}, {"atoms": "Sc6–F10", "group": "F", "length_ang": 1.933, "bond_order": 0.64, "charge": -0.63, "hydrogen_bonds_accepted": 0, "angle_from_the_leaving_atom": 81}, {"atoms": "Sc6–O11", "group": "OH₂", "length_ang": 2.257, "bond_order": 0.3, "charge": -0.7, "hydrogen_bonds_accepted": 0, "angle_from_the_leaving_atom": 130}, {"atoms": "Sc6–O13", "group": "OH₂", "length_ang": 2.254, "bond_order": 0.28, "charge": -0.76, "hydrogen_bonds_accepted": 0, "angle_from_the_leaving_atom": 56}]}, {"point": "the products' complex", "molecules": "ScH₁₀O₆⁺ + ScH₇O₄F₂", "free_energy_at_25_C_kJ_per_mol": {"ωB97M-V": -189.1, "PBE0-D3(BJ)": -152.0, "r²SCAN-D4": -170.0, "LC-ωPBE-D3(BJ)": -171.9, "ωB97M-V in C-PCM": -227.8}, "energy_without_thermal_terms_by_ωB97M-V_kJ_per_mol": -260.9, "centre": "Sc6", "centre's_charge": 1.43, "centre's_neighbours": [{"atoms": "Sc6–O5", "group": "OH(Sc), which leaves", "length_ang": 4.092, "bond_order": 0, "charge": -0.85, "hydrogen_bonds_accepted": 1}, {"atoms": "Sc6–O7", "group": "OH", "length_ang": 2.012, "bond_order": 0.63, "charge": -0.86, "hydrogen_bonds_accepted": 1}, {"atoms": "Sc6–O8", "group": "OH₂", "length_ang": 2.275, "bond_order": 0.27, "charge": -0.71, "hydrogen_bonds_accepted": 0}, {"atoms": "Sc6–F9", "group": "F", "length_ang": 1.982, "bond_order": 0.53, "charge": -0.6, "hydrogen_bonds_accepted": 1}, {"atoms": "Sc6–F10", "group": "F", "length_ang": 1.938, "bond_order": 0.64, "charge": -0.63, "hydrogen_bonds_accepted": 0}, {"atoms": "Sc6–O11", "group": "OH₂", "length_ang": 2.263, "bond_order": 0.28, "charge": -0.71, "hydrogen_bonds_accepted": 0}, {"atoms": "Sc6–O13", "group": "OH₂", "length_ang": 2.195, "bond_order": 0.33, "charge": -0.76, "hydrogen_bonds_accepted": 0}]}], "barrier": {"at_25_C_kJ_per_mol": {"ωB97M-V": 43.9, "PBE0-D3(BJ)": 45.2, "r²SCAN-D4": 40.5, "LC-ωPBE-D3(BJ)": 44.0, "ωB97M-V in C-PCM": 38.3}, "range_over_the_methods_kJ_per_mol": 6.9, "that_range_as_percent_of_ωB97M-V's_barrier": 16, "by_ωB97M-V_it_runs": "from intermediate 1 to saddle 2", "its_parts_by_ωB97M-V_kJ_per_mol": {"energy_in_a_vacuum": 15.8, "the_continuum": 38.5, "zero_point_energy": -8.5, "thermal_enthalpy": 1.5, "minus_T_times_entropy": -3.3}, "the_same_rise_by_the_structures'_B3LYP-D4_kJ_per_mol": 48.8}, "rates": [{"celsius": 25, "barrier_by_ωB97M-V_kJ_per_mol": 43.9, "log10_of_the_rate_per_second_with_1_mol_per_L_of_etchant_with_its_parts_together": {"ωB97M-V": 5.1, "PBE0-D3(BJ)": 4.9, "r²SCAN-D4": 5.7, "LC-ωPBE-D3(BJ)": 5.1, "ωB97M-V in C-PCM": 6.1}}, {"celsius": 80, "barrier_by_ωB97M-V_kJ_per_mol": 43.4, "log10_of_the_rate_per_second_with_1_mol_per_L_of_etchant_with_its_parts_together": {"ωB97M-V": 6.4, "PBE0-D3(BJ)": 6.3, "r²SCAN-D4": 6.9, "LC-ωPBE-D3(BJ)": 6.4, "ωB97M-V in C-PCM": 7.3}}], "another_path": {"mechanism": "binding first: the metal takes a new group, beside its waters or in place of one, and the bond breaks afterwards", "points": ["the reactants' complex", "saddle 1", "intermediate 1", {"point": "saddle 3", "what": "Between the two ends of its descents, H19 moves from O7 to O11 and H24 moves from O11 to O5.", "unstable_mode_per_cm": "883i", "that_mode_mostly_changes": ["O11–H19", "O7–H19"], "free_energy_at_25_C_kJ_per_mol": {"ωB97M-V": -153.3, "PBE0-D3(BJ)": -129.4, "r²SCAN-D4": -148.4, "LC-ωPBE-D3(BJ)": -143.7, "ωB97M-V in C-PCM": -180.9}, "energy_without_thermal_terms_by_ωB97M-V_kJ_per_mol": -236.9, "centre": "Sc6", "centre's_charge": 1.45, "centre's_neighbours": [{"atoms": "Sc6–O5", "group": "OH₂(Sc), which leaves", "length_ang": 2.384, "bond_order": 0.2, "charge": -0.7, "hydrogen_bonds_accepted": 0}, {"atoms": "Sc6–O7", "group": "OH₂", "length_ang": 2.112, "bond_order": 0.46, "charge": -0.81, "hydrogen_bonds_accepted": 0, "angle_from_the_leaving_atom": 81}, {"atoms": "Sc6–O8", "group": "OH₂", "length_ang": 2.209, "bond_order": 0.31, "charge": -0.75, "hydrogen_bonds_accepted": 0, "angle_from_the_leaving_atom": 88}, {"atoms": "Sc6–F9", "group": "F", "length_ang": 1.939, "bond_order": 0.63, "charge": -0.63, "hydrogen_bonds_accepted": 0, "angle_from_the_leaving_atom": 84}, {"atoms": "Sc6–F10", "group": "F", "length_ang": 1.921, "bond_order": 0.68, "charge": -0.6, "hydrogen_bonds_accepted": 0, "angle_from_the_leaving_atom": 176}, {"atoms": "Sc6–O13", "group": "OH₂", "length_ang": 2.198, "bond_order": 0.33, "charge": -0.74, "hydrogen_bonds_accepted": 0, "angle_from_the_leaving_atom": 80}], "other_changing_bonds": [{"atoms": "O5–H24", "length_ang": 1.057, "bond_order": 0.59}, {"atoms": "O7–H19", "length_ang": 1.189, "bond_order": 0.44}, {"atoms": "O11–H19", "length_ang": 1.238, "bond_order": 0.4}, {"atoms": "O11–H24", "length_ang": 1.451, "bond_order": 0.23}]}, {"point": "intermediate 2", "what": "an intermediate with the bond whole, and a new group other than water on the metal", "molecules": "Sc₂H₁₅O₉F₂⁺ + H₂O", "free_energy_at_25_C_kJ_per_mol": {"ωB97M-V": -156.2, "PBE0-D3(BJ)": -124.9, "r²SCAN-D4": -141.1, "LC-ωPBE-D3(BJ)": -141.3, "ωB97M-V in C-PCM": -179.9}, "energy_without_thermal_terms_by_ωB97M-V_kJ_per_mol": -250.6, "centre": "Sc6", "centre's_charge": 1.42, "centre's_neighbours": [{"atoms": "Sc6–O5", "group": "OH₂(Sc), which leaves", "length_ang": 2.449, "bond_order": 0.17, "charge": -0.68, "hydrogen_bonds_accepted": 0}, {"atoms": "Sc6–O7", "group": "OH", "length_ang": 2.028, "bond_order": 0.61, "charge": -0.9, "hydrogen_bonds_accepted": 1, "angle_from_the_leaving_atom": 84}, {"atoms": "Sc6–O8", "group": "OH₂", "length_ang": 2.221, "bond_order": 0.3, "charge": -0.75, "hydrogen_bonds_accepted": 0, "angle_from_the_leaving_atom": 90}, {"atoms": "Sc6–F9", "group": "F", "length_ang": 1.948, "bond_order": 0.61, "charge": -0.64, "hydrogen_bonds_accepted": 0, "angle_from_the_leaving_atom": 82}, {"atoms": "Sc6–F10", "group": "F", "length_ang": 1.931, "bond_order": 0.66, "charge": -0.61, "hydrogen_bonds_accepted": 0, "angle_from_the_leaving_atom": 173}, {"atoms": "Sc6–O13", "group": "OH₂", "length_ang": 2.236, "bond_order": 0.3, "charge": -0.74, "hydrogen_bonds_accepted": 0, "angle_from_the_leaving_atom": 77}]}, {"point": "saddle 4", "what": "Between the two ends of its descents, Sc6–O5 breaks.", "unstable_mode_per_cm": "113i", "that_mode_mostly_changes": ["O5–Sc6"], "free_energy_at_25_C_kJ_per_mol": {"ωB97M-V": -151.6, "PBE0-D3(BJ)": -122.9, "r²SCAN-D4": -136.8, "LC-ωPBE-D3(BJ)": -138.4, "ωB97M-V in C-PCM": -176.1}, "energy_without_thermal_terms_by_ωB97M-V_kJ_per_mol": -236.1, "centre": "Sc6", "centre's_charge": 1.48, "centre's_neighbours": [{"atoms": "Sc6–O5", "group": "OH₂(Sc), which leaves", "length_ang": 2.873, "bond_order": 0.07, "charge": -0.71, "hydrogen_bonds_accepted": 0}, {"atoms": "Sc6–O7", "group": "OH", "length_ang": 2.021, "bond_order": 0.57, "charge": -0.89, "hydrogen_bonds_accepted": 1, "angle_from_the_leaving_atom": 79}, {"atoms": "Sc6–O8", "group": "OH₂", "length_ang": 2.159, "bond_order": 0.37, "charge": -0.74, "hydrogen_bonds_accepted": 0, "angle_from_the_leaving_atom": 86}, {"atoms": "Sc6–F9", "group": "F", "length_ang": 1.908, "bond_order": 0.71, "charge": -0.59, "hydrogen_bonds_accepted": 0, "angle_from_the_leaving_atom": 170}, {"atoms": "Sc6–F10", "group": "F", "length_ang": 1.978, "bond_order": 0.53, "charge": -0.64, "hydrogen_bonds_accepted": 1, "angle_from_the_leaving_atom": 63}, {"atoms": "Sc6–O13", "group": "OH₂", "length_ang": 2.217, "bond_order": 0.32, "charge": -0.72, "hydrogen_bonds_accepted": 0, "angle_from_the_leaving_atom": 83}]}, "the products' complex"], "barrier_at_25_C_kJ_per_mol": {"ωB97M-V": 54.4, "PBE0-D3(BJ)": 46.8, "r²SCAN-D4": 49.6, "LC-ωPBE-D3(BJ)": 51.0, "ωB97M-V in C-PCM": 68.1}}, "net_reaction": {"about": "That bond's reaction with the neutral reagent, between separate molecules in the continuum with no explicit water, each at 1 mol/L but for water, which is pure. The form of [OH][Sc]([OH])(<-[OH2])[O][Sc]([OH])(<-[OH2])[F] that is used has OH(Sc) and OH(Sc)(Sc) in place of the named form's O(Sc)(Sc) and OH₂(Sc), since none was found that is clearly lower by ωB97M-V. Against eight measured equilibria, ωB97M-V's net reactions are 28 kJ/mol (109%) too favourable for the four in which HF replaces a borate's OH, and 6 (47%) off on average for the rest. Against the NBS tables (Wagman et al., J. Phys. Chem. Ref. Data 11, Suppl. 2, 1982), ωB97M-V in SMD hydrates a lone HF 14 kJ/mol (43%) too weakly, and a water 4 kJ/mol (16%) too strongly, which by itself makes the side with HF too high.", "smiles": "F + [OH][Sc]([OH])(<-[OH2])[O][Sc]([OH])(<-[OH2])[F] >> [OH][Sc](<-[OH2])([F])[F] + [OH][Sc]([OH])([OH])<-[OH2]", "free_energy_at_25_C_kJ_per_mol": {"ωB97M-V": -32.3, "PBE0-D3(BJ)": -25.4, "r²SCAN-D4": -30.0, "LC-ωPBE-D3(BJ)": -31.4, "CCSD(T)": -27.7, "ωB97M-V in C-PCM": -21.5}, "energy_without_thermal_terms_by_ωB97M-V_kJ_per_mol": -14.3}, "starts_in_the_search": 11044, "doubts": ["Some of these results are doubtful; see the notes after them."], "series": ["M(OH)F(H₂O)–OM(OH)₂(H₂O), in which what changes is the element M", "Sc(OH)F(H₂O)–OSc(OH)₂(H₂O) with each etchant"], "structures_ang": {"the separate cluster": ["O 1.640 -1.200 -2.056", "Sc 1.354 0.301 -0.871", "O 2.395 1.868 -1.293", "O 1.647 -0.334 1.131", "O -0.656 0.709 -0.773", "Sc -1.919 0.126 0.752", "O -3.377 -0.952 0.058", "O -0.684 -0.930 1.917", "F -2.550 1.676 1.696", "H 2.375 -1.368 -2.662", "H 3.114 1.994 -1.928", "H 2.114 0.226 1.771", "H 0.742 -0.618 1.553", "H -4.328 -0.797 0.132", "H -1.057 1.171 -1.527", "H -0.810 -1.872 2.100"], "the reactants' complex": ["O 0.989 -0.687 1.569", "Sc 1.933 -0.153 -0.412", "O 3.721 -0.818 0.730", "O 1.273 -2.213 -0.803", "O 0.076 0.456 -1.123", "Sc -1.846 -0.162 -0.620", "O -3.917 -0.557 0.139", "O 3.060 0.107 -1.949", "F -2.450 -0.916 -2.294", "F 0.320 1.751 2.285", "O -2.642 1.776 -1.480", "O 2.093 1.831 0.493", "O -1.073 -1.814 0.272", "O -1.855 1.077 1.198", "H 0.709 0.156 2.013", "H 3.633 -1.336 1.547", "H 1.279 -2.498 -1.730", "H 0.100 1.261 -1.663", "H -4.448 -1.266 -0.257", "H 3.971 -0.017 -2.240", "H 0.148 -1.165 1.344", "H -2.698 1.883 -2.443", "H 2.953 2.120 0.837", "H -2.332 2.627 -1.132", "H 4.518 -1.139 0.281", "H -1.632 -2.534 0.596", "H 1.419 1.935 1.244", "H -2.533 1.753 1.346", "H 0.317 -2.267 -0.483", "H -1.001 1.401 1.639", "H -4.084 -0.594 1.094"], "saddle 1": ["O 1.556 -1.012 -3.048", "Sc 0.907 -1.034 -1.224", "O 1.462 -3.182 -1.176", "O 2.723 -0.322 -0.267", "O 0.163 0.905 -1.073", "Sc 0.071 2.203 0.522", "O -2.065 2.378 -0.093", "O 0.431 -1.573 0.879", "F 0.485 3.969 -0.059", "F -1.234 -0.016 1.977", "O -2.823 -0.207 -0.021", "O -1.182 -1.581 -1.620", "O 1.812 1.531 1.236", "O -0.768 2.376 2.542", "H 2.034 -1.641 -3.604", "H 2.076 -3.574 -1.817", "H 2.461 0.433 0.381", "H -0.419 1.149 -1.809", "H -2.524 1.498 -0.150", "H 1.178 -1.715 1.479", "H -0.209 -0.961 1.362", "H -2.307 -0.217 0.837", "H 2.064 1.495 2.169", "H -3.715 -0.526 0.182", "H 1.543 -3.696 -0.357", "H -1.867 -1.129 -1.048", "H -1.420 -2.520 -1.654", "H -1.045 1.414 2.621", "H 3.415 0.032 -0.848", "H -0.152 2.557 3.269", "H -2.651 2.962 0.413"], "intermediate 1": ["O -0.830 2.228 0.399", "Sc 0.735 1.062 -0.066", "O 1.798 2.509 -1.394", "O 2.626 -0.214 -0.114", "O 0.045 -0.436 1.145", "Sc -1.903 -1.307 1.256", "O -0.818 -3.080 0.506", "O -2.156 -0.834 -0.921", "F -1.680 -1.652 3.152", "F -3.640 -2.186 1.138", "O 1.099 -2.296 -1.226", "O 0.097 0.134 -1.761", "O -2.641 0.741 1.466", "O 1.960 2.069 1.508", "H -1.149 2.947 -0.164", "H 1.507 2.649 -2.308", "H 3.391 0.105 -0.619", "H -1.974 1.406 1.061", "H -0.103 -2.874 -0.160", "H 0.718 -0.962 1.600", "H -2.904 -0.266 -1.158", "H 0.696 -1.466 -1.606", "H -2.843 1.055 2.361", "H 1.321 -2.863 -1.980", "H 2.093 3.373 -1.064", "H -1.337 -0.428 -1.354", "H 0.155 0.521 -2.646", "H 2.927 1.981 1.539", "H 2.388 -1.087 -0.499", "H 1.761 2.982 1.772", "H -1.339 -3.810 0.137"], "saddle 2": ["O -1.717 0.358 -0.801", "Sc -0.981 0.859 1.006", "O 2.286 1.005 -0.618", "O -2.448 -0.537 2.044", "O 0.427 -0.584 1.096", "Sc 1.991 -1.049 -1.320", "O 0.190 -0.333 -2.351", "O -0.627 1.422 3.167", "F 3.151 -0.455 -2.754", "F 3.245 -1.733 -0.019", "O 2.118 -2.875 -2.640", "O 0.317 2.278 0.420", "O 0.492 -2.517 -0.497", "O -2.702 2.305 1.274", "H -2.503 -0.198 -0.900", "H 2.744 1.567 -1.260", "H -2.347 -1.488 1.881", "H -0.320 -2.644 -1.012", "H 0.322 0.390 -2.982", "H 1.015 -0.675 1.858", "H -0.319 2.319 3.374", "H 2.897 -2.954 -3.213", "H 0.265 -1.893 0.272", "H 1.952 -3.758 -2.274", "H 1.518 1.562 -0.230", "H 0.063 3.116 0.009", "H -1.290 1.204 3.842", "H -3.090 2.712 0.483", "H -3.399 -0.355 1.971", "H -2.636 3.013 1.934", "H -0.611 -0.062 -1.762"], "the products' complex": ["O -1.528 -0.019 1.009", "Sc 0.177 0.729 2.162", "O 0.723 2.072 0.528", "O -1.336 2.351 2.661", "O 1.373 -0.672 1.380", "Sc 0.189 -0.389 -2.526", "O -1.512 0.021 -1.533", "O 1.971 -1.294 -3.612", "F 1.333 1.028 -1.744", "F -0.217 0.494 -4.204", "O -0.745 -2.319 -3.250", "O 1.306 1.483 3.565", "O 0.887 -1.694 -0.906", "O -0.831 -0.543 3.693", "H -2.439 0.070 1.324", "H 0.963 1.689 -0.362", "H -1.019 3.193 3.025", "H 1.096 -1.304 0.022", "H -2.187 0.600 -1.914", "H 2.303 -0.760 1.633", "H 2.701 -1.647 -3.078", "H -1.711 -2.338 -3.348", "H 0.451 -2.547 -0.767", "H -0.387 -2.728 -4.055", "H 0.175 2.854 0.363", "H 2.386 -0.801 -4.338", "H 1.095 1.991 4.359", "H -0.349 -0.771 4.504", "H -2.021 2.581 2.012", "H -1.297 -1.349 3.418", "H -1.553 0.017 -0.022"], "saddle 3": ["O -0.725 2.165 0.642", "Sc 0.729 1.217 -0.326", "O 1.693 2.877 -1.363", "O 2.407 -0.166 -0.926", "O 0.156 -0.562 0.896", "Sc -2.023 -1.527 0.827", "O -0.954 -3.083 -0.118", "O -2.273 -0.645 -1.183", "F -1.622 -2.100 2.635", "F -3.820 -2.197 0.712", "O 1.384 -2.481 -0.099", "O -0.247 0.725 -1.984", "O -2.528 0.510 1.482", "O 2.206 1.695 1.278", "H -1.040 3.053 0.420", "H 1.295 3.286 -2.148", "H 2.684 -0.128 -1.855", "H -1.858 1.220 1.183", "H 0.219 -2.896 -0.168", "H 0.342 -0.396 1.836", "H -3.072 -0.114 -1.325", "H 1.897 -3.058 0.486", "H -2.672 0.646 2.431", "H 0.767 -1.375 0.610", "H 2.177 3.576 -0.894", "H -1.497 -0.103 -1.559", "H 0.199 0.305 -2.733", "H 2.105 2.491 1.824", "H 2.171 -1.120 -0.739", "H 3.160 1.570 1.145", "H -1.260 -3.383 -0.987"], "intermediate 2": ["O -0.734 2.151 0.611", "Sc 0.727 1.207 -0.338", "O 1.676 2.854 -1.400", "O 2.444 -0.153 -0.914", "O 0.151 -0.543 0.954", "Sc -2.060 -1.579 0.774", "O -1.055 -3.027 -0.230", "O -2.363 -0.559 -1.176", "F -1.623 -2.167 2.579", "F -3.893 -2.183 0.723", "O 1.481 -2.560 -0.029", "O -0.234 0.655 -1.981", "O -2.531 0.481 1.505", "O 2.200 1.720 1.259", "H -1.048 3.041 0.397", "H 1.278 3.243 -2.196", "H 2.744 -0.094 -1.835", "H -1.876 1.188 1.190", "H 0.531 -2.889 -0.190", "H 0.247 -0.321 1.896", "H -3.090 0.080 -1.214", "H 1.933 -3.232 0.502", "H -2.611 0.591 2.465", "H 0.765 -1.321 0.785", "H 2.151 3.568 -0.943", "H -1.549 -0.084 -1.556", "H 0.207 0.202 -2.713", "H 2.088 2.521 1.796", "H 2.256 -1.108 -0.745", "H 3.154 1.607 1.127", "H -1.366 -3.289 -1.107"], "saddle 4": ["O 1.888 0.944 0.088", "Sc 0.513 0.924 -1.580", "O 1.595 1.911 -2.853", "O -0.659 2.369 -0.819", "O -0.563 -0.572 -0.360", "Sc -1.215 0.162 2.340", "O 0.784 0.458 2.314", "O -1.443 2.168 1.575", "F -1.931 0.464 4.082", "F -2.696 -0.453 1.182", "O 0.660 -2.808 0.548", "O 1.591 -0.983 -2.236", "O -0.740 -1.966 2.741", "O -0.981 0.335 -3.139", "H 2.476 1.709 0.182", "H 2.232 1.661 -3.535", "H -0.717 3.255 -1.203", "H -0.225 -2.392 2.010", "H 1.471 0.759 1.020", "H -1.139 2.303 0.590", "H -2.328 2.558 1.646", "H 0.494 -3.681 0.158", "H -1.479 -2.563 2.936", "H -1.525 -0.645 -0.199", "H 1.624 -2.748 0.652", "H -1.115 0.942 -3.885", "H 1.578 -1.754 -1.644", "H -0.150 -1.435 -0.109", "H 2.517 -0.879 -2.509", "H -1.869 0.071 -2.847", "H 1.350 -0.113 2.853"]}, "notes_on_the_results": {"doubts": ["Another path's highest level is nearly as low, and its barrier differs by over 10 kJ/mol. Which of the two is taken is uncertain."]}, "run_times": ["search by a learned potential (OrbMol-v2) plus a model of solvation (31 atoms): 1,131 s on 32 vCPUs (AMD EPYC).", "convergence of saddles, with the descents to their ends, by B3LYP-D4 in C-PCM water, in PySCF, 7 runs (31 atoms): 588 to 1,558 s each on 16 vCPUs (AMD EPYC, Intel Xeon).", "relaxation of the lowest candidates by B3LYP-D4 in C-PCM water, in PySCF, 8 runs (31 atoms): 95 to 973 s each on 16 vCPUs (AMD EPYC, Intel Xeon).", "search by a learned potential (OrbMol-v2) plus a model of solvation, 7 runs (15 to 31 atoms): 80 to 2,477 s each on 16 vCPUs (AMD EPYC, Intel Xeon).", "vibrations by B3LYP-D4 in C-PCM water, in PySCF, 9 runs (31 atoms): 971 to 1,360 s each on 32 vCPUs (AMD EPYC, Intel Xeon).", "def2-TZVPD single points in PySCF, in four functionals in SMD water, and in ωB97M-V also in C-PCM and a vacuum, 14 runs (31 atoms): 939 to 1,713 s each on 8 vCPUs (AMD EPYC, Intel Xeon).", "relaxation of the lowest candidates by B3LYP-D4 in C-PCM water, in PySCF, 2 runs (16 atoms): 301 to 351 s each on 8 vCPUs (AMD EPYC).", "vibrations by B3LYP-D4 in C-PCM water, in PySCF, 2 runs (16 atoms): 289 to 435 s each on 16 vCPUs (AMD EPYC, Intel Xeon).", "def2-TZVPD single points in PySCF, in four functionals in SMD water, and in ωB97M-V also in C-PCM and a vacuum, 6 runs (2 to 16 atoms): 11 to 655 s each on 4 vCPUs (AMD EPYC).", "relaxation of the lowest candidates by B3LYP-D4 in C-PCM water, in PySCF, 8 runs (2 to 15 atoms): 12 to 165 s each on 4 vCPUs (AMD EPYC, Intel Xeon).", "vibrations by B3LYP-D4 in C-PCM water, in PySCF, 4 runs (2 to 15 atoms): 7 to 311 s each on 4 vCPUs (AMD EPYC).", "search by a learned potential (OrbMol-v2) plus a model of solvation, 3 runs (2 to 10 atoms): 11 to 258 s each on 4 vCPUs (AMD EPYC)."]}